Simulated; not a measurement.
{"formula": "AgVO3", "space_group": "Cm", "property": "point defect", "of": {"defect": "Ti on V's site", "site": ["V", "2a", 0.4205, 0, 0.6383]}, "method": {"name": "r²SCAN supercell at one k-point, searched from several starting structures in PBEsol, relaxed in VASP, given its energies by single points in our DFT code, corrected for its size, and set against HSE06's band edges", "program": "VASP 6.6.1 for the supercells' structures, with our DFT code for their energies, our DFT code for the band edges and the permittivity, and pydefect 0.10.1 for the correction", "known_error": "Twenty-four acceptors' levels were 0.26 eV from measured ones on average, and mostly too deep; formation energies were 0.5 eV off for Schottky and Frenkel pairs, nearly all in halides, and a like calculation of neutral oxygen vacancies was 0.8 eV off. All those tests but the oxygen vacancies' had VASP's energies for the supercells, and not our DFT code's. The cells weren't relaxed again in our DFT code, which would usually change the energies only slightly."}, "notes": ["Where Ti has a partly filled d or f shell, its levels are less sure, since r²SCAN misplaces such a shell.", "Only the nearest neighbours are listed, so longer bonds may be left out. In such a compound of V, HSE06's gap may be too wide as well as too narrow, and the levels' depths err with it. The edges' error also passes into the formation energies of charged states, and of those with a shallow or localised carrier.", "The remaining notes are on the crystal's structure and ground state.", "r²SCAN puts Cu's and Ag's filled d levels too high, so such a compound's gap is typically 0.8 to 1.5 eV too narrow, and can close."], "caution": "Some of these results are doubtful; see the notes after them.", "values": {"host_band_gap_eV": 2.85, "stable_charges": null, "transition_levels": [{"charges": "0/-1", "above_valence_band_eV": null, "below_conduction_band_eV": null}], "formation_energy_with_fermi_level_at_valence_band_top_eV": {"+1": null, "0": null, "-1": 2.33}, "formation_energy_with_fermi_level_in_mid_gap_eV": 0.9, "growth_for_these_energies": {"chemical_potentials_from_elements_at_0_K_eV": {"Ti": -7.91, "V": -6.1}, "in_equilibrium_with": ["elemental Ag", "solid AgV₃O₈ from the Materials Project", "solid TiV₂O₇ from the Materials Project"]}, "unpaired_electrons": {"0": 1, "-1": 0}}, "structure": {"cell": {"a": 18.106, "b": 3.553, "c": 8.012, "beta": 104.64}, "sites": [["Ag", "2a", 0, 0, 0], ["Ag", "2a", 0.0988, 0, 0.7311], ["Ag", "2a", 0.2973, 0, 0.9079], ["Ag", "2a", 0.5508, 0, 0.3697], ["V", "2a", 0.2294, 0, 0.4303], ["V", "2a", 0.4205, 0, 0.6383], ["V", "2a", 0.6772, 0, 0.0944], ["V", "2a", 0.8719, 0, 0.3021], ["O", "2a", 0.1428, 0, 0.4645], ["O", "2a", 0.2005, 0, 0.1529], ["O", "2a", 0.2894, 0, 0.6247], ["O", "2a", 0.3601, 0, 0.3651], ["O", "2a", 0.4279, 0, 0.8517], ["O", "2a", 0.5129, 0, 0.6302], ["O", "2a", 0.5852, 0, 0.104], ["O", "2a", 0.6712, 0, 0.8814], ["O", "2a", 0.7389, 0, 0.3607], ["O", "2a", 0.8126, 0, 0.1024], ["O", "2a", 0.8989, 0, 0.575], ["O", "2a", 0.9587, 0, 0.27]], "relaxed_in": "r²SCAN", "starting_structure": "a calculated one from the Materials Project"}, "ground_state": {"method": "r²SCAN", "program": "our DFT code", "energy_above_hull_meV_per_atom": 0, "magnetic_order": "none"}, "notes_on_the_results": {"notes": ["Charges from +1 to −1 were calculated, in a supercell of 80 atoms whose images lie 10.5 Å apart. There, at one mean-value k-point, away from Γ, VASP relaxed 13 defect structures with PBEsol, and then, with r²SCAN, the best at each charge that the defect held. A relaxation stops, often at its first step in the second functional, once it is predicted to gain under 4 meV more in the first or 8 meV in the second, and that gain is counted. One that runs out of steps may have up to 50 meV left. The size correction (after Kumagai and Oba) uses a static permittivity of 11 to 22 by axis. Of three sites it is on the one that is lowest at a charge of −1, by 0.11 and 0.24 eV in PBEsol. Its other charges were started only there, and on another site its levels may differ. Of the four sites that V has, only three were calculated.", "Aligned by the mean electrostatic potential, HSE06's valence-band top lies 0.70 eV below r²SCAN's, and its conduction-band bottom 0.45 eV above r²SCAN's, whose gap is 1.70 eV with the supercell's settings. Unless it is said below, a deep level stays put while those edges move, so its depth changes by that edge's shift.", "The formation energies and levels are from single points in our DFT code with r²SCAN, at the same k-point, on the structures that VASP relaxed: the perfect cell's and the defect's at charges of +1, 0 and −1, and also as the trapped hole distorts it. The elements' energies are our DFT code's too, as the chemical potentials are. The structures, the spins, the orbitals that decide which states count and the relaxation that follows a capture are VASP's. So are r²SCAN's own gap and band edges above.", "It isn't known whether the defect can turn positive.", "At a charge of −1, it has 4 O at 1.79 to 1.94 Å, where V had 4 O at 1.68 to 1.86 Å. At a charge of 0, with one unpaired electron and 54% of the atoms' spin on two O and five Ag, it has 4 O at 1.82 to 1.93 Å, where V had 4 O at 1.68 to 1.86 Å.", "At a charge of +1 it or the atoms near it can rearrange, but the best such structure that was found didn't come out stable: it has 6 O at 1.87 to 2.01 Å, where V had 5 O at 1.68 to 2.19 Å, and lies 0.5 Å off the site, and one O atom has moved 0.9 Å off its site, and two O have formed a bond of 1.54 Å.", "By these energies the crystal can't form from O₂ at 1000 K and 1 bar (−1.10 eV for O), so the growth that needs the least of that gas is taken, whether or not it is the best.", "The following capture's numbers are only for information, and aren't settled, since the energy of one of its two charges isn't. At a charge of 0 the defect can capture an electron from the conduction-band bottom, which frees 1.81 eV. The atoms then move, by 1.4 amu^½ Å in mass-weighted distance, and give 0.20 eV to phonons, so the emission peaks at 1.62 eV. Of that relaxation, 0.14 eV is the correction for the cell's size, mostly for the ions' polarisation beyond it. The motion and its forces are only those within the cell. They relax too little within the cell for the phonons' energy to be told from noise, but by a classical estimate the band is 0.24 eV wide at half its height at 300 K. As it came, that energy is 60 meV, for a Huang–Rhys factor of 3.3, which is only for information. The two states' parabolas cross 3.4 eV up, which is the classical barrier to capture without light. Any error in HSE06's gap passes into these energies. This isn't the light of a transition within Ti's own d or f shells, which wasn't calculated. With so little relaxation the barrier can't be told from noise either. In our tests in GaN, this method's emission peaks were 0.15 to 0.9 eV too low.", "This method gives each carrier all of its band edge's move from r²SCAN to HSE06, or none of it, though a carrier may really take a part. Carriers that several atoms near the defect share are given none, which may leave the calculated state too low at a charge of 0. So the energy at a charge of 0 turns on that, and isn't settled. That leaves the list of stable charges and the level (0/−1) unsettled.", "These numbers aren't settled, and are only for information. With the Fermi level at the valence-band top, the formation energy came out at 1.29 eV at a charge of 0. Counted from the valence-band top, the runs put the level (0/−1) at 1.04 eV.", "With the Fermi level less than 0.52 eV below the conduction-band bottom its energy is below zero, so it would form until it had pushed the Fermi level back.", "With two or more holes, this defect may have a lower structure than the search found, since two O atoms can then bond, and not every pair was tried. So the values that this is likeliest to change aren't given, and the others are for the structures that were found."]}, "run_times": {"this_property": ["Our DFT code, r²SCAN single point, 6 runs: from 25 s (20 atoms, 60 k-points) to 79 s (80 atoms, 1 k-point, spin-polarised) on 4 vCPUs, summing to 5.1 min.", "Our DFT code, HSE06 single point with band energies (20 atoms, 60 k-points, bands at 4 k-points): 3.6 min on 16 vCPUs (AMD EPYC).", "Our DFT code, r²SCAN single point with band energies, 2 runs (20 atoms, 96 k-points): 27 s (bands at 4 k-points) and 84 s (bands at 14 k-points) on 4 vCPUs.", "Our DFT code, r²SCAN DFPT Γ-point phonons, permittivity and Born charges with their ground state (20 atoms, 80 k-points, further k-points of its own for the field's response): 7 s on one H100 GPU.", "pydefect, finite-size charge corrections, 25 runs: 2 to 5 s each on 4 vCPUs, summing to 66 s.", "Its runs, timed or not, include those on the perfect crystal, and any on an element, but not those behind its hull of competing phases."]}}